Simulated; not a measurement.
{"formula": "BaCa2O3", "space_group": "P-3m1", "property": "Bader charges", "method": {"name": "r²SCAN, with Bader's analysis of the density", "program": "our DFT code", "known_error": "In our tests on over 100 crystals, our DFT code's and VASP's mean charges of an element differed by 0.01 e in the median, and by about 0.3 e at most, in perchlorates, where our DFT code's match a calculation with all the electrons."}, "notes": ["A Bader charge is not an oxidation state: in a salt it's usually smaller, and in an alloy it also counts how the atoms share the space.", "Our own script averages the atoms' charges, and gives any maximum of the density on a bond between two like atoms of a non-metal or metalloid to those atoms.", "The remaining notes are on the crystal's structure and ground state.", "The gap in r²SCAN is typically 20 to 30% too narrow, by our tests."], "structure": {"cell": {"a": 3.546, "c": 8.839}, "sites": [["Ba", "1a", 0, 0, 0], ["Ca", "2d", "1/3", "2/3", 0.3474], ["O", "1b", 0, 0, 0.5], ["O", "2d", "1/3", "2/3", 0.8047]], "relaxed_in": "r²SCAN", "starting_structure": "a calculated one from the Open Quantum Materials Database"}, "values": {"mean_charges_e": {"Ba": 1.45, "Ca": 1.54, "O": -1.51}, "mean_basin_volumes_Å3": {"Ba": 22.2, "Ca": 12.2, "O": 16.5}}, "ground_state": {"method": "r²SCAN", "program": "our DFT code", "energy_above_hull_meV_per_atom": 88, "magnetic_order": "none"}, "run_times": {"this_property": ["Our DFT code, r²SCAN single point with Bader charges (6 atoms, 540 k-points): 6 s on 4 vCPUs (AMD EPYC)."]}}